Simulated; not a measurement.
{"formula": "Pu(HPO3)2", "space_group": "P-3m1", "property": "refractive index and optical absorption", "method": {"name": "r²SCAN+rVV10 by independent particles, moved to HSE06's gap, without excitons, local fields, phonons or spin–orbit coupling", "program": "dft", "known_error": "We have no test on magnets, and in our tests on 54 other crystals with direct gaps over 1.2 eV, it missed the refractive index measured below the gap by 3% on average."}, "notes": ["Spin–orbit coupling, which is left out, splits a partly filled f shell, and may change the gap and this spectrum markedly.", "The onsets share the error of HSE06's gap. We have no test on such magnets, and in our tests on four magnetic dioxides of actinides HSE06 missed the measured gap by 0.3 eV on average.", "The remaining notes are on the crystal's structure and ground state.", "A partly filled 5f shell has several states in r²SCAN, and a calculation can end in one that is up to 0.1 eV per atom above the lowest, with another gap and another ranking of the magnetic orders.", "r²SCAN puts the filled 5f levels of plutonium too high and the empty ones too low, so the real gap may be much wider than r²SCAN's, as it was by 1.5 to 2 eV in our tests of three dioxides.", "With spin–orbit coupling a gap in r²SCAN+rVV10 is usually too narrow, so it needn't be nearer the real one than the gap without.", "r²SCAN+rVV10 can choose the wrong magnetic order, or give one to a crystal that really has none."], "caution": "Some of these results are doubtful; see the notes after them.", "structure": {"cell": {"a": 5.716, "c": 5.206}, "sites": [["Pu", "1a", 0, 0, 0], ["H", "2d", "1/3", "2/3", 0.5894], ["P", "2d", "1/3", "2/3", 0.321], ["O", "6i", 0.1859, 0.8141, 0.2368]], "relaxed_in": "r²SCAN+rVV10", "starting_structure": "a calculated one, made by putting other elements into a structure from the Materials Project or the Crystallography Open Database and relaxing it with the learned potential PET-OMat"}, "values": {"refractive_index_at_long_wavelengths": 1.72, "electronic_permittivity": 2.95, "refractive_index_at_589_nm": 1.74, "refractive_index_at_589_nm_by_polarisation": {"across c": 1.78, "along c": 1.67}, "birefringence_at_long_wavelengths": 0.106, "birefringence_at_589_nm": 0.118, "abbe_number": 36, "onset_of_direct_absorption_at_1_per_μm_eV": 4.05, "onset_above_band_gap_eV": 0.58, "onset_of_direct_absorption_at_10_per_μm_eV": 4.68, "direct_absorption_at_589_nm_per_μm": 0, "efficiency_of_an_ideal_solar_cell_0.5_μm_thick_by_direct_absorption_percent": 0.3}, "ground_state": {"method": "r²SCAN+rVV10", "program": "dft", "energy_above_hull_meV_per_atom": 88, "magnetic_order": "antiferromagnetic", "kind_of_order_is_decided_in_this_method": false}, "notes_on_the_results": {"notes": ["Every transition is moved up by 1.88 eV, which makes the least direct gap 3.49 eV, as in HSE06. That is also its band gap, to within 0.02 eV.", "The transition across r²SCAN+rVV10's least direct gap is forbidden or nearly so: its Kane energy 2|p|²/m is under 0.01 eV. No transition at that point up to 3.0 eV higher has a mean Kane energy of 1 eV.", "Direct absorption that is under 1 per μm, but can still matter in a thick piece, begins at the least direct gap of 3.49 eV.", "Some polarisation reaches 1 per μm at 3.78 eV, and at 4.71 eV all of them do, a spread of 0.93 eV. By axis, it is first reached at 3.81 eV across c and 4.48 eV along c. In between, the strongest absorption falls back to 0.31 per μm, at 3.98 eV.", "Up to 10 eV, the mean ε₂, smoothed by 0.1 eV, has peaks of 0.70 at 4.7 eV, 1.5 at 5.8 eV, 1.3 at 6.8 eV and 2.4 at 8.6 eV.", "The shift exceeds the gap that it corrects, so the strength of the absorption near the edge is uncertain. Where that absorption is strong, the index is uncertain too, even at long wavelengths. In a magnet one shift for all transitions is crude, and those within an ion's own shell, which colour many such crystals, are missing. Its magnetic order, with its orbitals, has less symmetry than the given structure, and so adds to any difference between polarisations. Domains, or warmth, would average that part out. Local fields would lower the index and the absorption most for light polarised perpendicular to its layers. In our tests on four layered semiconductors, that index less the one within the layers was 0.2 to 0.6 too high, so a large birefringence may be half the real one, and a small one many times too small or of the wrong sign. With Pu, spin–orbit coupling could lower the edge by anything from almost nothing to about 1.2 eV, and no value from this spectrum is corrected for that. If p, d or f levels of Pu form a band edge, spin–orbit coupling mixes them, which can brighten a weak or forbidden transition, though not one that parity forbids, and can shrink the spread between polarisations. r²SCAN+rVV10 misplaces the f levels of Pu, so the transitions from or to them are unreliable.", "The order of its spins splits polarisations that the given structure makes alike, so the spread of the onsets is unsure, and the birefringence may owe something to that order.", "The remaining notes are on the crystal's structure and ground state.", "The crystal's relaxation moved far from the starting structure.", "The ground state's moments on plutonium are the spins alone, without the orbital moments that spin–orbit coupling brings. The real moments on plutonium, and their order, may be quite different, or they may vanish.", "The magnetic order is undecided, since the lowest states are too close to rank with confidence.", "The gap depends on the order: in r²SCAN+rVV10 and on the same k-points, another state, with a net moment of 4.0 μB per formula unit, has a gap that is 0.30 eV narrower.", "In its magnetic order, a distortion strains the crystal by up to 1.6% and shifts atoms by up to 0.08 Å, which is averaged out in the structure that is given."]}, "run_times": {"this_property": ["HSE06 single point with band energies, 2 runs (22 atoms, 30 k-points, bands at 8 k-points, spin-polarised): 8.5 to 11 min each on 16 vCPUs.", "PBEsol+U single point, 2 runs (22 atoms, 12 k-points, spin-polarised): 7 to 12 s each on 4 vCPUs (AMD EPYC).", "PBEsol+U search for the lowest filling of the orbitals (22 atoms, 12 k-points, spin-polarised, light settings): 25 s on 4 vCPUs (AMD EPYC).", "r²SCAN+rVV10 single point with independent-particle optics, 2 runs (22 atoms, 144 k-points, spin-polarised): 70 s (1 k-point for the optics, 56 empty bands) and 11 min (89 empty bands, k·p interpolation between the k-points) on 16 vCPUs (AMD EPYC).", "Together these used 8.5 vCPU-hours."]}}